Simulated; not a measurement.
{"formula": "ZnS", "space_group": "F-43m", "property": "the optical frequencies, with the atoms that move in each", "method": {"name": "lattice dynamics at Γ, starting from the crystal as relaxed in HSE06+D3", "program": "our DFT code", "run_in": "HSE06+D3", "as_run": ["Our DFT code calculated the vibrations at Γ by perturbation theory in HSE06+D3, for the relaxed crystal."], "in_general": "The harmonic frequencies at the zone centre of the primitive cell are calculated in the ground state's own method and magnetic order, for a metal or an insulator. They leave out the longitudinal shift, anharmonicity and the rest of the zone, so they can't show that a crystal is stable. Against 15 or more crystals' measurements, r²SCAN's and HSE06's highest frequency was typically 2 or 3% off, more if soft. Our DFT code gives the force constants, or VASP the forces on displaced atoms, from which our own scripts take them. The scripts impose the crystal's symmetry and the acoustic sum rule, and find the modes."}, "notes": ["Our DFT code calculated the vibrations at Γ by perturbation theory in HSE06+D3, for the relaxed crystal."], "values": {"lowest_optical_vibration_at_Γ_in_cm⁻¹": 289, "highest_vibration_at_Γ_without_the_longitudinal_shift_in_cm⁻¹": 289}, "structure": {"cell": {"a": 5.359}, "sites": [["Zn", "4a", 0, 0, 0], ["S", "4c", 0.25, 0.25, 0.25]], "relaxed_in": "HSE06+D3", "starting_structure": "a measured one from the Crystallography Open Database"}, "notes_on_the_results": {"notes": ["Optical vibrations at Γ in cm⁻¹: 289 (×3). Its kinetic energy is 67% S and 33% Zn. In a polar crystal these are the transverse frequencies.", "Each element's frequency in cm⁻¹, if one of its atoms moved in every primitive cell, all in step, with the other atoms held, as a root mean square over sites and directions: Zn 166 and S 237. That leaves out the forces between an atom and its own copies, the nearest 3.8 Å away, so an atom that moved alone could be far faster. The root mean square of all the frequencies at Γ, with the three acoustic ones as zero, is 204 cm⁻¹."]}, "run_times": {"this_calculation": ["Our DFT code, HSE06+D3 DFPT Γ-point phonons with their ground state (2 atoms, 7×7×7 k-mesh): 45 s on 16 vCPUs (Intel Xeon)."]}}